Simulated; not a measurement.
{"formula": "DyTl", "space_group": "Pm-3m", "property": "relaxed structure and formation energy", "method": {"name": "r²SCAN", "program": "our DFT code", "known_error": "On compounds of trivalent lanthanides with 4f in the core in our tests, it missed measured volumes by 1.5% and five formation enthalpies by 0.1 eV per atom on average. Its competing phases and elements may have used one too. Put on one zero, their energies agreed within 0.13 meV per atom in nine of ten, but about one magnetic run in fifty ended in another state."}, "notes": ["A learned potential took the relaxation's first steps, and DFT finished it. No distortion of lower symmetry was looked for, except any that an order of spins or orbitals brings, so the crystal may be unstable against one.", "The values with spin–orbit coupling rest on a further run, with no atom moved. All the others leave it out. In our tests on six compounds, our DFT code and VASP differed by 0.01 eV per atom on average in the coupling's effect on the formation energy. The coupling's change in the states at the Fermi level is from a coarse mesh of k-points, which in our tests left it up to 0.06 per eV per atom off.", "The hull is built from a list of measured and predicted phases of these elements, in the same method. Most of those were relaxed by a learned potential and then loosely by DFT, which in a few left the potential's cell as it was.", "The states at the Fermi level are averaged over about 0.1 eV.", "A real form can lie above another if it is made at high pressure or temperature. DFT can also misrank two forms, as r²SCAN puts rutile above anatase, and hcp Co above bcc.", "Dy is calculated as trivalent, with its 4f electrons held in the core, so their moment and levels are left out. Its PAW file is pslibrary's, regenerated with an added f projector that was set by agreement with VASP.", "Its values with spin–orbit coupling are our DFT code's without it, plus the changes that VASP finds in r²SCAN, since our DFT code can't add it with our PAW files that hold 4f electrons in the core."], "structure": {"cell": {"a": 3.764}, "sites": [["Dy", "1a", 0, 0, 0], ["Tl", "1b", 0.5, 0.5, 0.5]], "relaxed_in": "r²SCAN", "before_relaxation": {"source": "a measured one from the Crystallography Open Database", "space_group": "Pm-3m", "cell": {"a": 3.743}, "sites": [["Dy", "1a", 0, 0, 0], ["Tl", "1b", 0.5, 0.5, 0.5]]}}, "values": {"formation_energy_eV_per_atom": -0.444, "energy_above_hull_meV_per_atom": 16, "band_gap_eV": 0.0, "states_at_fermi_level_per_eV_per_atom": 0.69, "unenhanced_sommerfeld_coefficient_mJ_per_K2_per_mol_of_atoms": 1.63, "density_g_per_cm3": 11.42, "volume_Å3_per_atom": 26.67, "magnetic_order_without_4f_moments": "none", "formation_energy_with_spin_orbit_eV_per_atom": -0.488, "band_gap_with_spin_orbit_eV": 0.0, "states_at_fermi_level_with_spin_orbit_per_eV_per_atom": 0.68, "dimensions_of_bonding": 3, "is_polar": false, "nearest_neighbours_Å": {"Dy–Tl": 3.26}, "neighbours": {"Dy": "8 Tl at 3.26 Å and 6 Dy at 3.76 Å", "Tl": "8 Dy at 3.26 Å and 6 Tl at 3.76 Å"}, "lowest_mixture_of_other_formulas": [{"formula": "Dy3Tl2", "space_group": "I4/mcm", "share_of_atoms": 0.556, "formation_energy_eV_per_atom": -0.479, "structure_is_by_analogy": true}, {"formula": "Dy3Tl5", "space_group": "Pnma", "share_of_atoms": 0.444, "formation_energy_eV_per_atom": -0.405, "structure_is_by_analogy": true}], "energy_above_that_mixture_meV_per_atom": 2}, "measured": ["Measured at an unlisted temperature: a = 3.743 Å (Baenziger and Moriarty, Acta Crystallographica 14, 948, 1961; COD 2310276). The relaxed volume is 1.7% larger.", "Measured: volume 26.22 Å³/atom (diffraction)."], "notes_on_the_results": {"notes": ["The formation energy is relative to hcp Dy (with weak ferromagnetic 5d moments in r²SCAN; another order or stacking of that metal may lie slightly lower) and hcp Tl.", "The crystal lies 16 meV per atom above another structure of this formula, one built by analogy with a form of DyGa, in space group Cmcm. That structure has a formation energy of −0.460 eV per atom and 28.1 Å³ per atom, and is listed with 4 atoms in its primitive cell. On its own mesh of k-points, that structure's gap is zero in r²SCAN.", "The relaxed crystal is itself among the listed phases, one from the Materials Project, and the Materials Project or the COD lists a sample in its space group.", "Formation energies here have false steps from one lanthanide to the next. The energy above the hull mostly cancels these steps. These calculations overstate the lanthanides' contraction. In our r²SCAN tests against measured cells, insulators' volumes were typically 2% too large with Pr or Nd and 1 to 2% too small with Dy to Tm, against 0.5% too large with Y, La or Lu.", "No lower state came from starting with parallel or opposed spins. The first, coarse run had moments, which died in the relaxation.", "In r²SCAN the crystal came out without moments, but a metal with much Dy can have a lower state with weak 5d moments, as the element has. Its formation energy, and any height above the hull, would then be slightly too high."]}, "run_times": {"relaxation_and_ground_state": ["Our DFT code, r²SCAN single point, 9 runs: from 4 s (2 atoms, 11×11×11 k-mesh, light settings) to 10 s (4 atoms, 512 k-points, spin-polarised, light settings) on 4 vCPUs (AMD EPYC), summing to 61 s.", "Our DFT code, r²SCAN relaxation, 3 runs (2 atoms): from 12 s (4,000 k-points, 6 steps) to 14 s (13×13×13 k-mesh, spin-polarised, 4 steps) on 4 vCPUs (AMD EPYC), summing to 40 s.", "Our DFT code, r²SCAN single point with band energies (2 atoms, 864 k-points, bands at 146 k-points): 7 s on 4 vCPUs (AMD EPYC)."]}}